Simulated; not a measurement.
{"formula": "BiInS2", "space_group": "P3m1", "property": "one free layer's structure and bands, and the energy to peel it off the crystal", "method": {"name": "r²SCAN+rVV10", "program": "dft", "known_error": "In our tests its exfoliation energies lay within the wide scatter of measurements for three crystals and 35% under the one measurement for a fourth, the gaps of 11 monolayers were on average a fifth narrower than tunnelling spectra give on a substrate (which itself narrows them), and the ionisation energies of three dichalcogenides were within 0.15 eV of the usual values on a substrate, so that with the narrow gaps their affinities came out 0.4 to 0.6 eV too large, while wide-gap BN's ionisation energy was 1.5 eV too small."}, "notes": ["A layer's two faces differ, and the crystal's layers all point one way, so the free layer's energy includes that of the field across it, which the crystal lacks.", "Here k is in the reciprocal vectors of the layer's cell.", "The layer is polar, so its ionisation energies and affinities are for its lower face and then its upper one, by the heights in its structure.", "The layer's values leave out spin–orbit coupling, which can narrow a gap by up to about 1 eV, and move its edges, where they have Bi states.", "The layer was relaxed with about 14 Å of vacuum between its images, keeping its symmetry, and wasn't tested for distortions or unstable vibrations. Its cell is converged to about 0.3% by its stress, with any steps made between relaxations in fixed cells.", "The space group and the ground state are the bulk crystal's, as are the sizes of the errors in the later notes, though their warnings about the method hold for the layer too.", "The remaining notes are on the crystal's structure and ground state.", "Without spin–orbit coupling, the gap in r²SCAN+rVV10 of a compound of Pb, Bi or Po can be far wider than the real one, as it is in PbTe and Bi₂Te₃.", "With spin–orbit coupling a gap in r²SCAN+rVV10 is usually too narrow, so it needn't be nearer the real one than the gap without."], "caution": "Some of these results are doubtful; see the notes after them.", "values": {"exfoliation_energy_meV_per_Å2": 13.4, "exfoliation_energy_meV_per_atom": 46, "exfoliation_energy_from_a_better_stacking_meV_per_Å2": 23.2, "layer_band_gap_eV": 1.75, "layer_gap_is_direct": false, "layer_least_direct_gap_eV": 1.92, "layer_valence_top_at": "a point near k = (0.44, 0.11)", "layer_conduction_bottom_at": "Γ", "layer_ionisation_energy_eV": [6.39, 5.49], "layer_electron_affinity_eV": [4.64, 3.74], "layer_step_in_vacuum_level_eV": 0.9, "layer_magnetic_order": "none", "layer_thickness_between_outermost_nuclei_Å": 5.04, "layer_strain_when_freed_percent": -0.2, "layer_spacing_in_the_crystal_Å": 8.61, "shortest_contact_between_layers_Å": 3.54}, "structure": {"free_layer": {"layer_group_in_its_standard_setting": "p3m1", "cell": {"a": 3.962, "b": 3.962, "gamma": 120.0}, "columns": ["element", "x", "y", "height_Å"], "atoms": [["Bi", 0.3333, 0.6667, -1.075], ["In", 0.0, 0.0, 2.521], ["S", 0.0, 0.0, -2.521], ["S", 0.6667, 0.3333, 0.847]], "relaxed_in": "r²SCAN+rVV10"}, "bulk_crystal": {"cell": {"a": 3.97, "c": 8.609}, "sites": [["Bi", "1a", 0, 0, 0], ["In", "1b", "1/3", "2/3", 0.4176], ["S", "1b", "1/3", "2/3", 0.8291], ["S", "1c", "2/3", "1/3", 0.2169]], "relaxed_in": "r²SCAN+rVV10", "starting_structure": "a calculated one from the Alexandria database"}}, "ground_state": {"method": "r²SCAN+rVV10", "program": "dft", "energy_above_hull_meV_per_atom": 215, "magnetic_order": "none"}, "notes_on_the_results": {"notes": ["By an estimate from runs of rigid layers, the crystal would gain 9.8 meV/Å² by sliding its layers to another stacking.", "Where the edges lie is less sure than the gap, since other valleys may come close.", "The layer's gap in HSE06 isn't given, since that is set up only for a layer with a gap of its own whose two faces' vacuum levels differ by under 0.5 eV.", "In the DFT code's r²SCAN+rVV10, with no dipole correction, the layer's gap is 1.18 eV with spin–orbit coupling and 1.74 eV without. Without the dipole correction, the field of the layer's images can move both these results, so neither can be set against the 1.75 eV that it has with that correction.", "The gap with spin–orbit coupling isn't given as a value, since its run lacks a dipole correction.", "The shortest contact between the crystal's layers is In–S, which may be partly a chemical bond, unlike those in the van der Waals crystals of our tests.", "The remaining notes are on the crystal's structure and ground state.", "Another structure of this formula, one from Alexandria in space group P2_1/m, lies 186 meV per atom below the crystal."]}, "run_times": {"this_property": ["r²SCAN+rVV10 single point, 21 runs (4 atoms): from 4 s to 20 s (both of those: 144 k-points) on 4 vCPUs, summing to 3.4 min.", "r²SCAN+rVV10 relaxation in a fixed cell, 3 runs (4 atoms, 36 k-points, cell with vacuum): from 7 s (6 steps) to 20 s (5 steps) on 4 vCPUs, summing to 36 s.", "r²SCAN+rVV10 single point with band energies, 4 runs (4 atoms, 36 k-points, cell with vacuum): from 8 s (bands at 55 k-points) to 15 s (bands at 88 k-points) on 4 vCPUs, summing to 46 s.", "r²SCAN+rVV10+SOC single point with band energies (4 atoms, 25 k-points, bands at 12 k-points, cell with vacuum): 12 s on 4 vCPUs (Intel Xeon).", "r²SCAN+rVV10+SOC single point with band energies (4 atoms, 25 k-points, with a search for the band edges over many further k-points, cell with vacuum): 4 s on 16 vCPUs (AMD EPYC).", "Together these used 21 vCPU-minutes."]}}